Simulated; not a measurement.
{"step": "CH3NC(CH3)O* → CH3C(O)NCH2* + H*", "face": "Ru(10-15)", "about": "Part of a network of reactions for the thermal atomic layer deposition of Ru on itself. The slab was cut from the crystal at rev-vdW-DF2's lattice (a = 2.711, c = 4.276 Å), and is 7.2 Å thick, with its lowest 50% of atoms held. It has narrow (0001) terraces, between steps of both close-packed sorts. In rev-vdW-DF2's tests of this slab with Cl, CO and an adatom, a finer k-mesh than the energies' moved an energy of adsorption by up to 0.01 eV (0.6%), a wider cell (where the site was the same) by 0.01 eV (0.6%), and more held layers by 0.13 eV (7.0%), where the percentages are of those energies' mean size.", "method": "Plane-wave PAW DFT in our DFT code. rev-vdW-DF2 made the structures and vibrations, from starts that learned potentials proposed, and r²SCAN+rVV10, optB88-vdW and RPBE are single points on those structures. optB88-vdW is close kin to rev-vdW-DF2, so their agreement shows little, and RPBE has no dispersion, so it binds large fragments too weakly. A star marks what is adsorbed. Each fragment is alone in its cell on a clean face, where a film that grows is crowded and rough. Energies are electronic, with no zero-point energy unless they say so. The slab is Ru80, with its lowest 40 atoms held, in a cell of 1.35 nm² by 25 Å, with a dipole correction. Its k-mesh is 2×2 shifted for structures and 3×3 for energies, which are extrapolated from a Gaussian smearing of 0.2 eV. Each energy had a search for lower electronic states. rev-vdW-DF2's also tested for a magnet, and the other methods have spin only where it found one. Wavenumbers are with the slab held still, so by the reduced mass the stretch of a bond to one of its atoms is too low, by up to about half where that atom is much the lighter. Reactants and products are each at their lowest found, and apart, from runs that aren't among those timed here. Atoms count as bonded within 1.22 times the sum of their covalent radii plus 0.1 Å, and hollows of different stacking aren't told apart.", "search": "The learned potential PET-MAD began 18 scans and 40 guesses with the bonds half made, and refined the lowest, which it also tried at 24 other places. Another learned potential climbed from 32 copies of the lowest tops. DFT tried 3 of the lowest paths, and a lower one may exist. Moves between sites and conformers are taken to be faster than the step. One calculator jumped between all these structures, which is the likely cause of any warning on its trajectory's energy.", "known_errors": ["Against 15 barriers of small molecules on Ru, Rh, Ir and NiAl, derived from measurements (three are those of functionals that match molecular beams, one of them RPBE), the mean absolute error was 0.41 eV (46% of the mean size) in rev-vdW-DF2, 0.50 (55%) in r²SCAN+rVV10, 0.35 (39%) in optB88-vdW and 0.16 (18%) in RPBE. On average rev-vdW-DF2 put the 7 from the gas 0.56 eV (77%) too low, the 5 splittings on the surface 0.29 eV (31%) too low and the 3 recombinations 0.28 eV (22%) too high. In rev-vdW-DF2, 29 differences between them of over 0.2 eV (0.87 on average) were 58% off, and 86% had the right sign. So rev-vdW-DF2 missed our pass mark (0.2 eV and 25%, with differences under 50% off and 85% right in sign). RPBE met it. Trends between faces are barely tested. No measured case had a halogen, a precursor or a large ligand, or was on Mo or a silicide.", "A random 162 steps were searched again on PET-MAD alone, about three times as hard and from another seed. In rev-vdW-DF2 its top was over 0.1 eV lower (about 14% of a typical barrier) in 24, and that much higher in 11. Only 10 of the lower ones were converged saddles that lead to the products, and those were at most 0.5 eV lower.", "As a test of the program alone, VASP made r²SCAN+rVV10 single points on the same structures for 1099 steps of smaller fragments without spin. Its barriers differed from our DFT code's by a mean 0.004 eV (0.6% of their mean size), and by at most 0.03."], "outcome": "The top is a saddle that was converged on DFT's forces, with a negative curvature along its mode. DFT relaxations from its two sides gave the structures before and after it. Those could stop at 0.05 eV/Å, so either may be a shelf and no true minimum.", "top_above_the_reactants_eV": {"rev-vdW-DF2": 0.76, "r²SCAN+rVV10": 0.77, "optB88-vdW": 0.86, "RPBE": 0.98, "range": "0.22 eV, 26% of their mean size (0.10 eV without RPBE)"}, "reaction_energy_eV": {"rev-vdW-DF2": -0.02, "r²SCAN+rVV10": -0.06, "optB88-vdW": 0.04, "RPBE": 0.1, "range": "0.16 eV, of values near zero (0.10 eV without RPBE)", "signs": "differ"}, "rates": {"about": "By transition-state theory, at kT/h over the highest in free energy of the top and the two sides, with no tunnelling, diffusion or count of equivalent paths. Where two fragments meet, a constant is per site, and is to be multiplied by both coverages. The adsorbate's atoms vibrate harmonically on a rigid slab, with imaginary modes and those under 50 cm⁻¹ raised to that, which understates the entropy of what is loosely bound.", "°C": [200, 300, 400], "forward": {"rev-vdW-DF2_zero_point_change_to_the_top_eV": -0.18, "rev-vdW-DF2_prefactor_over_the_top_at_300_°C_per_s": "2.3e+12", "log10_rate_constant_per_s": {"rev-vdW-DF2": [6.1, 7.3, 8.1], "r²SCAN+rVV10": [6.0, 7.2, 8.0], "optB88-vdW": [5.1, 6.4, 7.3], "RPBE": [3.8, 5.3, 6.4], "range": [2.3, 2.0, 1.7], "range_without_RPBE": [1.0, 0.9, 0.8]}}, "backward": {"rev-vdW-DF2_zero_point_change_to_the_top_eV": -0.01, "rev-vdW-DF2_prefactor_over_the_top_at_300_°C_per_s": "4.1e+12", "log10_rate_constant_per_s": {"rev-vdW-DF2": [4.4, 5.8, 6.9], "r²SCAN+rVV10": [3.8, 5.4, 6.5], "optB88-vdW": [4.0, 5.5, 6.6], "RPBE": [3.3, 4.9, 6.1], "range": [1.1, 0.9, 0.8], "range_without_RPBE": [0.6, 0.4, 0.4]}}}, "in_rev-vdW-DF2": {"apart": {"CH3NC(CH3)O*": "N to 1 Ru; O to 1 Ru", "CH3C(O)NCH2*": "C to 1 Ru; N to 1 Ru; O to 1 Ru", "H*": "H to 2 Ru"}, "along_the_path": {"before": {"eV_against_the_top_on_the_structures_mesh": -0.76, "parting_C1–H4_Å": 1.11, "bonded": "N to 1 Ru; O to 1 Ru"}, "top": {"eV_against_the_top_on_the_structures_mesh": 0.0, "parting_C1–H4_Å": 1.55, "bonded": "C to 1 Ru; H to 1 Ru; N to 1 Ru; O to 1 Ru"}, "after": {"eV_against_the_top_on_the_structures_mesh": -0.77, "parting_C1–H4_Å": 2.68, "bonded": "C to 1 Ru; H to 2 Ru; N to 1 Ru; O to 1 Ru"}}, "at_the_top": {"bonds_to_the_slab_Å": {"C1–Ru(s)": [2.37], "H4–Ru(s)": [1.76], "N5–Ru(s)": [1.98], "O11–Ru(s)": [2.11]}, "own_bonds_Å": {"C1–N5": 1.43, "N5–C6": 1.34, "C6–C7": 1.5, "C6–O11": 1.28}, "bader_charge_e": -0.56, "bader_charges_e": {"C1": 0.22, "N5": -1.14, "C6": 1.28, "C7": 0.02, "O11": -1.11}, "work_function_eV": {"clean": 4.87, "with_it": 4.34}, "d_band_centre_of_the_bonded_atoms_when_clean_eV": -1.32, "largest_move_of_a_slab_atom_Å": 0.16, "wavenumbers_cm-1": "986i 49 94 119 126 152 227 277 310 372 533 558 592 637 672 864 988 1005 1031 1120 1137 1338 1369 1381 1393 1427 1440 1520 2895 2931 2978 3007 3067", "structure_Å": "C1 0.00 0.00 1.74; H2 0.72 0.59 2.35; H3 -1.02 0.10 2.15; H4 -0.61 0.63 0.46; N5 0.43 -1.34 1.52; C6 0.05 -2.48 2.12; C7 -0.94 -2.46 3.25; H8 -0.73 -1.65 3.96; H9 -1.95 -2.29 2.83; H10 -0.94 -3.43 3.76; O11 0.51 -3.61 1.73; Ru(s) 0.97 1.19 -0.06; Ru(s) 1.42 -1.43 -0.19; Ru(s) 1.48 -4.10 -0.07"}}, "run_times": ["a search for a fragment's poses with the learned potential PET-MAD (91 atoms): 1,177 s on 16 vCPUs (Intel Xeon).", "a search for a step's saddles with the learned potential PET-MAD (91 atoms): 836 s on 16 vCPUs (Intel Xeon).", "rev-vdW-DF2 search for a saddle and its ends in our DFT code, with the learned potential PET-MAD choosing the steps, 2 runs (91 atoms): 776 to 1,103 s each on 16 vCPUs (AMD EPYC).", "rev-vdW-DF2 relaxation of a slab in our DFT code (80 atoms): 45 s on 16 vCPUs (AMD EPYC).", "rev-vdW-DF2 single point on a slab in our DFT code, with a search for lower electronic states, 3 runs (80 to 91 atoms): 31 to 2,424 s each on 16 vCPUs (AMD EPYC, Intel Xeon).", "r²SCAN+rVV10 single point on a slab in our DFT code, with a search for lower electronic states, 2 runs (80 to 91 atoms): 170 to 754 s each on 16 vCPUs (AMD EPYC, Intel Xeon).", "optB88-vdW single point on a slab in our DFT code, with a search for lower electronic states, 2 runs (80 to 91 atoms): 45 to 136 s each on 16 vCPUs (AMD EPYC, Intel Xeon).", "RPBE single point on a slab in our DFT code, with a search for lower electronic states, 2 runs (80 to 91 atoms): 39 to 60 s each on 16 vCPUs (AMD EPYC).", "searches for saddles and their ends with a learned potential, and not DFT (91 atoms): 21 s on one shared H100.", "rev-vdW-DF2 force constants of an adsorbate by finite differences in our DFT code, 2 runs (91 atoms): 853 to 860 s each on 16 vCPUs (AMD EPYC)."]}